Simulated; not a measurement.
{"formula": "EuHf(AsO4)2", "space_group": "C2", "property": "Bader charges", "method": {"name": "r²SCAN, with Bader's analysis of the density", "program": "our DFT code", "known_error": "In our tests on over 100 crystals, our DFT code's and VASP's mean charges of an element differed by 0.01 e in the median, and by about 0.3 e at most, in perchlorates, where our DFT code's match a calculation with all the electrons."}, "notes": ["Sites are numbered by element in the order of the structure's list, and are given only where an element's atoms differ by 0.05 e or more.", "A Bader charge is not an oxidation state: in a salt it's usually smaller, and in an alloy it also counts how the atoms share the space.", "Our own script averages the atoms' charges, and gives any maximum of the density on a bond between two like atoms of a non-metal or metalloid to those atoms.", "The values leave out spin–orbit coupling.", "The remaining notes are on the crystal's structure and ground state.", "r²SCAN can make the volume of a compound of divalent Eu 5% too small.", "Going by its formulas, the lowest mixture of competing phases holds more trivalent Eu than the crystal does. r²SCAN binds that ion too weakly, and so puts the crystal too low against that mixture, by up to about 50 meV per atom.", "r²SCAN puts europium's filled 4f states too high, so the real gap may be much wider than r²SCAN's.", "With spin–orbit coupling a gap in r²SCAN is usually too narrow, so it needn't be nearer the real one than the gap without.", "r²SCAN can choose the wrong magnetic order, or give one to a crystal that really has none."], "caution": "The crystal's structure or ground state is in some doubt; see the notes after the results.", "values": {"mean_charges_e": {"Eu": 1.72, "Hf": 2.79, "As": 2.85, "O": -1.28}, "charges_of_unlike_sites_e": {"O1": -1.3, "O2": -1.3, "O3": -1.25, "O4": -1.26}, "mean_basin_volumes_Å3": {"Eu": 19.5, "Hf": 10.0, "As": 7.9, "O": 16.2}}, "structure": {"cell": {"a": 8.379, "b": 5.583, "c": 7.533, "beta": 91.95}, "sites": [["Eu", "2a", 0, 0, 0], ["Hf", "2b", 0, 0.9544, 0.5], ["As", "4c", 0.1328, 0.4518, 0.2723], ["O", "4c", 0.0066, 0.2151, 0.302], ["O", "4c", 0.0304, 0.7146, 0.2866], ["O", "4c", 0.2065, 0.4121, 0.0732], ["O", "4c", 0.2387, 0.9448, 0.5518]], "relaxed_in": "r²SCAN", "starting_structure": "a calculated one from the Alexandria database"}, "ground_state": {"method": "r²SCAN", "program": "our DFT code", "energy_above_hull_meV_per_atom": 69, "magnetic_order": "antiferromagnetic", "kind_of_order_is_decided_in_this_method": false}, "notes_on_the_results": {"notes": ["The remaining notes are on the crystal's structure and ground state.", "The magnetic order is undecided, since the lowest states are too close to rank with confidence."]}, "run_times": {"this_property": ["Our DFT code, r²SCAN single point with Bader charges (24 atoms, 120 k-points, spin-polarised): 90 s on 16 vCPUs (Intel Xeon)."]}}